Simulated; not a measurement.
{"formula": "N2H3I3", "space_group": "P2_1/m", "property": "Bader charges", "method": {"name": "r²SCAN+rVV10, with Bader's analysis of the density", "program": "our DFT code", "known_error": "In our tests on over 100 crystals, our DFT code's and VASP's mean charges of an element differed by 0.01 e in the median, and by about 0.3 e at most, in perchlorates, where our DFT code's match a calculation with all the electrons."}, "notes": ["Sites are numbered by element in the order of the structure's list, and are given only where an element's atoms differ by 0.05 e or more.", "A Bader charge is not an oxidation state: in a salt it's usually smaller, and in an alloy it also counts how the atoms share the space.", "Our own script averages the atoms' charges, and gives any maximum of the density on a bond between two like atoms of a non-metal or metalloid to those atoms.", "The values leave out spin–orbit coupling."], "caution": "The crystal's structure or ground state is in some doubt; see the notes after the results.", "values": {"mean_charges_e": {"N": -1.07, "H": 0.42, "I": 0.29}, "charges_of_unlike_sites_e": {"N1": -1.01, "N2": -1.13, "I1": 0.27, "I2": 0.2, "I3": 0.4}, "mean_basin_volumes_Å3": {"N": 14.0, "H": 4.2, "I": 40.6}}, "structure": {"cell": {"a": 6.213, "b": 7.51, "c": 7.032, "beta": 98}, "sites": [["N", "2e", 0.0469, 0.25, 0.8193], ["N", "2e", 0.5448, 0.25, 0.2633], ["H", "2e", 0.3907, 0.25, 0.2967], ["H", "4f", 0.4343, 0.6398, 0.8161], ["I", "2a", 0, 0, 0], ["I", "2e", 0.3657, 0.25, 0.7363], ["I", "2e", 0.8166, 0.25, 0.5532]], "relaxed_in": "r²SCAN+rVV10", "starting_structure": "a measured one from the Crystallography Open Database"}, "ground_state": {"method": "r²SCAN+rVV10", "program": "our DFT code", "energy_above_hull_meV_per_atom": 397, "magnetic_order": "none"}, "notes_on_the_results": {"notes": ["The remaining notes are on the crystal's structure and ground state.", "At its size, the gap in r²SCAN+rVV10 is typically 20 to 40% too narrow, by our tests, and can be under half the real one."]}, "run_times": {"this_property": ["Our DFT code, r²SCAN+rVV10 single point with Bader charges (16 atoms, 120 k-points): 13 s on 16 vCPUs (AMD EPYC)."]}}